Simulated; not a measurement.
{"formula": "CrNi2Pt8", "space_group": "C2/m", "property": "plasma frequency and Fermi velocity", "method": {"name": "r²SCAN", "program": "The DFT code and BoltzTraP2 26.3.1", "known_error": "In our tests on 28 metals, its plasma frequencies missed the measured ones by 13% in the median and were mostly too high, most of all in the magnets Fe and FeSn, at 1.7 and 2.6 times the measured."}, "notes": ["The sums over the Fermi surface are at 300 K, without spin–orbit coupling. The plasma frequency is Drude's, unscreened. All electrons are taken to have one mean free path λ, which isn't calculated. Correlations that make electrons heavier are left out.", "These are the figures of the magnetic order that is given, and can change much with that order.", "The remaining notes are on the crystal's structure and ground state.", "r²SCAN puts the magnetic metals Cr, Fe and Co too low in energy beside many of their compounds, so one that has been made can seem unstable, most of all where that element is among its competing phases.", "r²SCAN can give a metal moments that are too large, or that the real one lacks, and can choose the wrong order."], "caution": "Some of these results are doubtful; see the notes after them.", "structure": {"cell": {"a": 13.86, "b": 3.896, "c": 6.139, "beta": 106.58}, "sites": [["Cr", "2a", 0, 0, 0], ["Ni", "4i", 0.2734, 0, 0.3633], ["Pt", "4i", 0.0967, 0, 0.4549], ["Pt", "4i", 0.1816, 0, 0.922], ["Pt", "4i", 0.3583, 0, 0.802], ["Pt", "4i", 0.4527, 0, 0.27]], "relaxed_in": "r²SCAN", "starting_structure": "a calculated one from the Alexandria database"}, "values": {"plasma_frequency_eV": 3.93, "rms_fermi_velocity_1e5_m_per_s": 3.19, "resistivity_times_mean_free_path_1e-16_ohm_m2": 11.7, "lowest_plasma_frequency_eV": 3.66, "highest_plasma_frequency_eV": 4.19, "resistivity_times_mean_free_path_along_best_axis_1e-16_ohm_m2": 9.69, "resistivity_times_mean_free_path_along_worst_axis_1e-16_ohm_m2": 13.5, "spin_polarisation_of_current_percent": -30}, "ground_state": {"method": "r²SCAN", "program": "dft", "energy_above_hull_meV_per_atom": 32, "magnetic_order": "ferrimagnetic"}, "notes_on_the_results": {"notes": ["The plasma frequency is 4.19 eV along b, 3.93 at 9° from a and 3.66 at 9° from the normal to the ab plane, with a root mean square of 3.93.", "The resistivity times λ is 9.69 × 10⁻¹⁶ Ω m² along b, 12.6 along a and 13.5 normal to the ab plane, with a harmonic mean of 11.7.", "The mean plasma frequency is 2.33 eV for the majority spin and 3.17 eV for the minority spin, which add in squares. In these sums the two spins have 0.26 and 0.58 states per eV and atom, with root-mean-square velocities of 3.37 and 3.10 × 10⁵ m/s. With one relaxation time, the current's spin polarisation is 30%, in favour of the minority spin.", "A check of the slopes at some points suggests that the interpolation makes the plasma frequency about 5% too low."]}, "run_times": {"this_property": ["r²SCAN single point with band energies, 34 runs (11 atoms, 640 k-points, spin-polarised): from 43 s (bands at 128 k-points) to 86 s (bands at 427 k-points) on 16 vCPUs (AMD EPYC), summing to 33 min.", "BoltzTraP2, band interpolation and Boltzmann transport, 4 runs (11 atoms): from 5 s (19 bands, 128 irreducible k-points) to 36 s (20 bands, 2,799 irreducible k-points) on 4 vCPUs (Intel Xeon), summing to 58 s.", "BoltzTraP2, band interpolation and Boltzmann transport (11 atoms, 20 bands, 7,676 irreducible k-points): 2.6 min on 32 vCPUs (AMD EPYC).", "Together these used 10 vCPU-hours."]}}